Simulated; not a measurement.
{"property": "capture of carriers at a defect's level", "host": "wurtzite GaN", "formula": "GaN", "space_group": "P6_3mc", "defect": "As on a site of N next to an interstitial N", "symbol": "As_N–N_i", "level": "(+3/+2)", "method": "Every value is calculated by DFT, and not measured, in our plane-wave PAW DFT code. Each is under its method's name: the screened hybrid HSE06; DD-r²SCAN, which is r²SCAN with a share of 1/ε∞ = 0.184 of unscreened exact exchange; the middle-range hybrid HISS; or plain r²SCAN, whose gap is too narrow. The cell has 156 sites, on r²SCAN's lattice, with one mean-value k-point and smooth cutoffs centred on 480 eV (HSE06 and HISS) and 510 eV (DD-r²SCAN and r²SCAN). Each charge's start came from a search of many sites, shapes and spins in r²SCAN and HSE06, on an earlier build, or from further HSE06 relaxations that bettered it. HSE06 relaxed those starts. To find two states that a downhill path joins, one charge's structure is then given the other charge and relaxed. Each method relaxed both states at those spins, and followed each along the line through the minima, with closed shells kept unpolarised. Lower electronic states were searched for at both minima's structures, and not at the other points. The points take a looser SCF tolerance than the default, which moved a test's energy by under 0.2 meV. Where the carrier leaves its orbital on the defect, the difference of the two curves is extended as a straight line. Levels have Kumagai and Oba's correction (Phys. Rev. B 89, 195205), and count from that method's own band edges. The ions beyond the cell are added, as a second vibration that a point charge displaces, to the relaxation energies, Huang–Rhys factors, light, barriers and cross-sections. Cross-sections follow Alkauskas, Yan and Van de Walle (Phys. Rev. B 90, 075202), on each method's anharmonic curves. All take HSE06's electron–phonon coupling with the bands within 26 meV of the edge, uncorrected for the cell's charge, and a point charge's Sommerfeld factor at HSE06's harmonic mean mass. That analysis is by our own code. There is no spin–orbit coupling, dispersion term, vibrational entropy or narrowing of the gap by vibrations.", "lab_check": {"result": "This kind missed most of the marks that were set before it was compared with measurements. Only its levels passed. The figures are HSE06's, mostly for Si, Ge and GaN, and no gate oxide or silicon nitride was checked.", "levels": "Passed in HSE06 and DD-r²SCAN, and missed in the other two. 55 of 57 were found, and missed by 0.13 eV on average (10% of the gap), and by up to 0.67. DD-r²SCAN's missed by 0.13, HISS's by 0.18 and r²SCAN's by 0.28. Differences within a host missed by 0.14 eV, which is 90% of their mean size, though those over 0.2 eV had the right sign in 93% of pairs. The only three in oxides (Ga₂O₃ and ZnO) were all about 0.4 eV too shallow (34 to 71% of their depth). HSE06's gaps of GaN and AlN are 8% too narrow, and the other hybrids' 5 to 16% too wide. Oxides' gaps may be further off.", "relaxation_energies": "Missed. 20 were too large by 0.17 eV on average (53% of the measured mean), as an offset and not a factor, and the other hybrids' were larger still. In GaN about 0.07 eV of that comes from how the measured ones are defined. Changes within a host were good to 28%, and those over 0.1 eV had the right sign in 96% of pairs. Ten phonon energies were 37% too low, largely as they leave out the ions beyond the cell.", "light": "Missed. All 16 energies were too low, by 0.45 eV on average (17%; DD-r²SCAN's missed by 12% and HISS's by 11%) and by up to 1.3 in ZnO, though changes over 0.2 eV within a host all had the right sign. Ten widths in GaN were within 11% on average, but their order was unreliable.", "cross_sections": "Missed badly. 30 of 44 got a value. The 16 that release under three times their relaxation energy were off by a median factor of 10, and by up to 10⁵. The other 14 were off by a median factor of about 6,000, and by up to 10¹⁰ or more, nearly all too low, as were all 7 at attractive centres.", "barriers": "Missed. The cross-sections' own had a value for only 11, which missed by 0.02 eV on average, or as much as their size. Of the 16 classical barriers on the curves, 8 were under 0.1 eV, and the rest were 0.12 to 2.3 eV. So a high barrier or a small cross-section here doesn't show that the real capture is slow."}, "known_error": "A random sample, of 69 levels of 25 defects, was repeated in HSE06 in a cell about twice as large, at one k-point. In gaps over 2 eV the levels moved by 0.3% of the gap on average, the relaxation energies by 1.5% of their mean and the barriers by 5% of theirs. In narrower gaps those were 1.3%, 7% and 27%, the last mostly in a few cases. Cross-sections typically moved under twofold, but at worst by over 10⁵ (in Ge). By the later, fuller set of those repeats, about one in nine distances between the minima, and one in seven Huang–Rhys factors, moved by 10% or more. Searching 26 crossings in all coordinates changed their barriers by about 20% of their mean, and lowered 5 by over 0.1 eV. In a small cell, VASP's HSE06 repeated 172 sums of the two relaxation energies to 0.3% of their mean in the wider gaps, and to 0.5% in the narrower. In one more it ended in another electronic state, and was 55% higher. A barrier that rests on an extended curve is rough. Searching 61 defects again, with three times the random moves, found a lower state at 7 of their 183 stable charges (4%).", "definitions": "Q is the mass-weighted distance along the straight line from the higher charge's minimum (x = 0) to the lower's (x = 1). A charge's relaxation energy is its energy at the other's structure above its own minimum. Its phonon energy is from the cell's curvature along Q about that minimum, and its Huang–Rhys factor counts the phonons in its relaxation. A barrier on the curves is the least classical energy at which the two states meet, with the carrier at its band's edge. Tunnelling or a crossing off the line can make a real activation energy far lower, and a repulsive centre's field adds to it. Marcus's is (released − λ)²/4λ, for the mean relaxation energy λ, where the two are within twofold. A capture is inverted if it releases more than the final charge's relaxation energy. Light's energies are vertical ones, between the level and that band's edge. They're given where they lie in the gap and both charges keep the carrier on the defect, and don't show that it glows. A width is at half height, for a Gaussian. It takes one vibration along the line for all those in the cell, and so is narrower than they would give wherever soft and stiff ones both take part. A cross-section is for direct capture by many phonons alone, into one final structure, and is the coefficient over √(3kT/m), with the density-of-states mass. It leaves out capture through excited or hydrogen-like states, other vibrations, Auger capture and light, so a real one can be far larger. The carrier is taken to be in its band, though many oxides trap holes by themselves. A host's atom between the sites, with an empty site beside it, has sometimes just swung aside by about 1 Å, with its bonds whole. A small v is a vacancy.", "notes_with_values_in_HSE06_unless_they_name_another_method": ["Some of these results are doubtful; see the notes after them."], "band_gap_eV": {"HSE06": 3.21, "DD-r²SCAN": 3.69, "HISS": 4.06, "r²SCAN": 2.36}, "level_above_valence_band_eV": {"HSE06": 1.58, "DD-r²SCAN": 1.7, "HISS": 1.94, "r²SCAN": 0.87}, "distance_between_the_minima_u½Å": {"HSE06": 12.68, "DD-r²SCAN": 13.4, "HISS": 14.23, "r²SCAN": 12.52}, "longest_move_of_an_atom_Å": {"HSE06": 0.97, "DD-r²SCAN": 1.04, "HISS": 1.13, "r²SCAN": 0.96}, "part_of_each_relaxation_energy_from_ions_beyond_the_cell_eV": 0.14, "states": [{"charge": 3, "net_spin_μB": 0, "structure_in_HSE06": "One As lies between the sites, with 3 N at 1.80 to 1.96 Å and 6 Ga at 2.55 to 2.68 Å. Of the host's other atoms, these have drawn apart: Ga–N from 1.95 to 3.06 Å.", "relaxation_energy_eV": {"HSE06": 1.62, "DD-r²SCAN": 1.64, "HISS": 1.92, "r²SCAN": 1.32}, "phonon_energy_meV": {"HSE06": 26, "DD-r²SCAN": 27, "HISS": 29, "r²SCAN": 24}, "Huang_Rhys_factor": {"HSE06": 58.0, "DD-r²SCAN": 57.0, "HISS": 63.0, "r²SCAN": 50.0}}, {"charge": 2, "net_spin_μB": 1, "structure_in_HSE06": "One Ga lies between the sites, with 3 N at 1.85 to 2.08 Å, 1 As at 2.28 Å and 2 Ga at 2.53 to 2.55 Å. One As lies between the sites, with 2 N at 1.82 to 1.89 Å and 4 Ga at 2.28 to 2.73 Å. A 4-fold site of Ga is empty, 1.31 Å from the Ga and 1.11 Å from the As. Those two atoms are 2.28 Å apart.", "relaxation_is_a_rough_one_from_an_extended_curve_in": "HSE06, DD-r²SCAN, HISS and r²SCAN", "relaxation_energy_eV": {"HSE06": 1.79, "DD-r²SCAN": 1.96, "HISS": 2.1, "r²SCAN": 1.71}, "phonon_energy_meV": {"HSE06": 16, "DD-r²SCAN": 16, "HISS": 17, "r²SCAN": 16}, "Huang_Rhys_factor": {"HSE06": 100.0, "DD-r²SCAN": 110.0, "HISS": 120.0, "r²SCAN": 100.0}}], "electron_capture": {"reaction": "As_N–N_i(+3) + e⁻ → As_N–N_i(+2)", "centre": "attractive", "energy_released_eV": {"HSE06": 1.63, "DD-r²SCAN": 1.99, "HISS": 2.12, "r²SCAN": 1.49}, "barrier_rests_on_an_extended_curve_in": "HSE06, DD-r²SCAN, HISS and r²SCAN", "barrier_on_the_curves_eV": {"HSE06": 0.02, "DD-r²SCAN": 0.0, "HISS": 0.0, "r²SCAN": 0.03}, "Marcus's_barrier_eV": {"HSE06": 0.0, "DD-r²SCAN": 0.0, "HISS": 0.0, "r²SCAN": 0.0}, "absorbed_light_that_frees_the_carrier_eV": {"DD-r²SCAN": 3.63, "HISS": 4.04}, "doubts_on_the_cross_section": "A value over 2.1e-13 cm² passes what s-wave scattering allows at 300 K, so it only shows that the capture is very fast.", "direct_multiphonon_cross_section_at_300_K_cm²": {"HSE06": 5.5e-13, "DD-r²SCAN": 8.6e-13, "HISS": 9.6e-13, "r²SCAN": 3.2e-13}, "its_range_among_the_hybrids_in_decades": 0.2, "in_HSE06": {"coupling_eV_per_u½Å": 0.012, "coupling_taken_at": "As_N–N_i(+2)", "Sommerfeld_factor_at_300_K": 22.0, "coefficient_at_300_K_cm³_per_s": 1.4e-05, "cross_section_cm²": {"150 K": 1.2e-12, "450 K": 3.4e-13}, "its_activation_energy_near_300_K_eV": -0.03}}, "hole_capture": {"reaction": "As_N–N_i(+2) + h⁺ → As_N–N_i(+3)", "centre": "repulsive", "energy_released_eV": {"HSE06": 1.58, "DD-r²SCAN": 1.7, "HISS": 1.94, "r²SCAN": 0.87}, "barrier_on_the_curves_eV": {"HSE06": 0.0, "DD-r²SCAN": 0.0, "HISS": 0.0}, "Marcus's_barrier_eV": {"HSE06": 0.0, "DD-r²SCAN": 0.0, "HISS": 0.0, "r²SCAN": 0.07}, "emitted_light_eV": {"DD-r²SCAN": 0.06}, "no_cross_section": "No usable electron–phonon coupling was obtained."}, "agreement_between_methods": {"the_level_lies": {"in the gap's lower half": "HSE06, DD-r²SCAN, HISS and r²SCAN"}, "the_lower_barrier_on_the_curves_is": {"neither, within 0.05 eV or both too high": "HSE06, DD-r²SCAN and HISS", "the electron's": "r²SCAN"}, "the_electron's_capture_is": {"not inverted": "HSE06 and r²SCAN", "inverted": "DD-r²SCAN and HISS"}, "the_hole's_capture_is": {"not inverted": "HSE06 and r²SCAN", "inverted": "DD-r²SCAN and HISS"}, "range_of_λ_among_the_hybrids_as_percent_of_its_mean": 17}, "atoms_in_HSE06": {"orbital_that_takes_the_carrier": "By Löwdin's projections at x = 0.44 and one k-point, which can make like atoms differ, it has 32% on As1 (mostly p), 11% on Ga1 (mostly p), 10% on N4 (mostly p), 9% on N2 (mostly p), 7% on N5 (mostly p) and 6% on N1 (mostly p), and 2% on the half of the atoms that is furthest from the defect.", "bonds_and_near_distances_that_change_most_Å_from_+3_to_+2": ["N3–As1 1.956 → 2.966", "N5–Ga1 1.924 → 2.848", "N5–As1 2.711 → 1.894", "Ga2–As1 2.676 → 3.431", "N2–As1 1.955 → 2.699", "N7–Ga1 2.433 → 2.077"], "columns": "atom | place at x = 0, in Å from the defect's middle | move to x = 1, in Å | moments at x = 0 and 1, in μB | Bader charges likewise", "nearest_atoms": ["As1 | 0.00 0.00 0.00 | -0.72 0.09 -0.65 | 0.00 0.33 | 1.35 0.89", "N1 | -1.26 0.73 1.07 | -0.15 -0.09 -0.13 | 0.00 0.05 | -1.67 -1.60", "N2 | 0.18 -1.82 0.70 | 0.05 -0.21 0.04 | 0.00 0.04 | -1.66 -1.66", "N3 | 1.66 0.75 0.70 | 0.16 0.04 0.00 | 0.00 0.02 | -1.66 -1.66", "Ga1 | -1.38 0.80 -1.99 | 0.04 0.73 -0.33 | 0.00 0.11 | 1.64 1.46", "Ga2 | 1.93 -1.12 1.48 | -0.12 0.06 -0.12 | 0.00 0.00 | 1.68 1.69", "N4 | 0.28 1.78 -2.03 | 0.22 0.21 -0.12 | 0.00 0.09 | -1.65 -1.63", "N5 | -1.40 -1.13 -2.03 | 0.02 -0.15 0.24 | 0.00 0.09 | -1.65 -1.60", "N6 | -3.00 1.73 -1.96 | -0.13 0.14 -0.08 | 0.00 0.08 | -1.67 -1.64", "N7 | -1.37 0.79 -4.42 | 0.01 0.07 0.14 | 0.00 0.00 | -1.72 -1.71"]}, "curves_in_HSE06": {"columns": "x | Q in u½Å | the cell's energy in eV above its own minimum, of As_N–N_i(+3) | of As_N–N_i(+2). Brackets mark a point that the curve leaves out, as one charge's electrons are changing their state there or before it, and a dash one that wasn't obtained.", "points": ["-0.35 | -4.43 | 2.643 | (4.137)", "-0.27 | -3.47 | 1.438 | (2.935)", "-0.19 | -2.45 | 0.631 | (2.129)", "-0.13 | -1.60 | 0.243 | (1.741)", "0.00 | 0.00 | 0.000 | (1.480)", "0.11 | 1.41 | 0.122 | 1.382", "0.22 | 2.82 | 0.387 | 1.228", "0.33 | 4.23 | 0.680 | 1.077", "0.44 | 5.64 | 0.930 | 0.892", "0.56 | 7.05 | 1.111 | 0.670", "0.67 | 8.45 | 1.227 | 0.433", "0.78 | 9.86 | 1.303 | 0.216", "0.89 | 11.27 | 1.374 | 0.059", "1.00 | 12.68 | 1.476 | 0.000", "1.18 | 14.90 | 1.764 | 0.169", "1.33 | 16.81 | 2.188 | 0.630", "1.47 | 18.65 | (2.807) | 1.422", "1.62 | 20.54 | – | 2.590"]}, "host_crystal": {"primitive_cell_Å": ["3.1839 0.0000 0.0000", "-1.5920 2.7574 0.0000", "0.0000 0.0000 5.1846"], "supercell_matrix": [[3, -1, 1], [-2, -3, 2], [1, -2, -2]], "nearest_image_Å": 12.6, "means_over_directions_in_r²SCAN": {"optical_permittivity": 5.43, "static_permittivity": 9.95, "mean_longitudinal_optical_phonon_meV": 91}, "masses_of_one_band_and_valley_in_HSE06": {"electron": {"density_of_states": 0.2, "harmonic_mean": 0.2}, "hole": {"density_of_states": 1.4, "harmonic_mean": 0.51}}}, "notes_on_the_results": {"notes_with_values_in_HSE06_unless_they_name_another_method": ["In As_N–N_i(+3), As has left its site.", "This As_N–N_i(+2) lies 0.17 eV above the lowest that was found at that charge, and so is metastable. The level between the two charges' lowest states is at 1.41 eV from the valence band's edge.", "In As_N–N_i(+2), As has left its site.", "As_N–N_i(+2) is never the lowest charge if another defect of the same atoms counts at +3 (a negative U), by at least 0.34 eV: +3 and +1 are equal at 1.07 eV from the valence band's edge.", "In HSE06, DD-r²SCAN, HISS and r²SCAN an atom moves by over 0.6 Å, so one straight vibration describes the change only roughly."]}, "run_times": ["HSE06 relaxation and search for lower electronic states in our DFT code, 4 runs (157 atoms): 22 to 62 s each on one H100.", "HSE06 in our DFT code: both charges' relaxations, the points of both curves, and the searches for lower electronic states (157 atoms): 228 s on one H100.", "HSE06 relaxation of the perfect supercell, and band edges in the primitive cell, in our DFT code (156 atoms): 19 s on one H200.", "HSE06 electron–phonon couplings with the band edges in our DFT code (157 atoms): 82 s on one H100.", "DD-r²SCAN in our DFT code: both charges' relaxations, the points of both curves, and the searches for lower electronic states (157 atoms): 311 s on one H100.", "DD-r²SCAN relaxation of the perfect supercell, and band edges in the primitive cell, in our DFT code (156 atoms): 17 s on one H200.", "HISS in our DFT code: both charges' relaxations, the points of both curves, and the searches for lower electronic states (157 atoms): 276 s on one H100.", "HISS relaxation of the perfect supercell, and band edges in the primitive cell, in our DFT code (156 atoms): 28 s on one H200.", "r²SCAN in our DFT code: both charges' relaxations, the points of both curves, and the searches for lower electronic states (157 atoms): 1,199 s on 32 vCPUs (AMD EPYC 9755).", "r²SCAN relaxation of the perfect supercell, and band edges in the primitive cell, in our DFT code (156 atoms): 12 s on one H200."]}